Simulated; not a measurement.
{"material": "Al0.67Sc0.33N with Ca on 2.08% of the cation sites and O on 2.08% of the anion sites, stress-free", "series": ["Wurtzites with 1 Ca on cation sites and 1 O on anion sites, in a cell of 48 formula units, stress-free: the host changes", "Al0.67Sc0.33N with 1 X on cation sites and 1 O on anion sites, in a cell of 48 formula units, stress-free: the element X changes", "Al0.67Sc0.33N with n Ca on cation sites and n O on anion sites, in a cell of 48 formula units, stress-free: the number n changes"], "method": "Plane-wave PAW DFT in our DFT code, with static nuclei, in a neutral periodic cell of 48 formula units, Al31Sc16CaN47O. Structures were searched with the learned potential PET-MAD, which also proposed the steps, and relaxed on r²SCAN+rVV10's forces at the k-point (¼, ¼, ¼). Values in r²SCAN, PBEsol and LDA are each relaxed again in that functional, on its own lattice, and HSE06's are single points on the r²SCAN+rVV10 structures. Energies, gaps and charges are taken on four k-points that include Γ, after a search for lower electronic states, which also tries spin in the main method, and in the others if the gap is narrow. A gap is between the last filled and the first empty level there, a defect's included. The smooth cutoff is centred at 570 eV, or 510 eV in HSE06. The cell's size and c/a are free, and it keeps its hexagonal shape. The cations are in one fixed quasi-random arrangement. Coordinations are Hoppe's effective ones, with their weighted bond lengths. The dopants' and vacancies' sites aren't searched again in the reversed state, so it can differ in energy. Uniform reversal is a climbing elastic band on which the columns of atoms along c are held in step. The atoms are otherwise free. A barrier is its top over the starting state. That top wasn't tested for a second unstable direction, so a lower way may lie beside it. The polarisation is half the charge that a reversal moves along c, by Berry phases. Those phases, and the images' and the reversed state's energies, are at (¼, ¼, ¼). The steepest slope is the field along c at which the band's own path would run downhill throughout. Nothing is relaxed in a field, so it only estimates the intrinsic coercive field. Real films switch by nuclei and moving walls, at lower fields. The free path holds no atoms, and its barrier depends on the cell's size. It was searched with PET-MAD, on which its way between the saddles rests. The other methods have only the saddle that is highest in the main one.", "known_errors": ["The checks against measurements give mean differences, for r²SCAN+rVV10 unless another method is named. Our marks were set beforehand. A value's is in brackets, and changes between compositions or stresses have to be within 50% of their size, with 80% going the right way.", "The polarisation, against the remanent one of AlScN, AlBN, AlYN, AlGdN, GaScN and ZnMgO films: 7% off on 15 values (mark 10%); the changes are 37% off; 6 of 6 go the right way. This met our marks.", "The steepest slope of a uniform reversal's energy against its polarisation, in stress-free cells, against alloy films' coercive fields: 4.0 times as large on 9 values (mark 50%). This missed our marks. In clamped AlScN it's 6 times. Films switch by nuclei and moving walls.", "That slope's relative changes, against those of coercive fields: the changes are 39% off; 12 of 14 go the right way. This met our marks.", "Barriers have no measured values. Other dopants weren't checked, nor the effects of vacancies.", "VASP's r²SCAN+rVV10 differs by 1% on 6 barriers (of 228 meV per formula unit on average).", "In undoped crystals, on 24 barriers (of 409 meV per formula unit on average), the differences from the RPA are 3% for r²SCAN+rVV10, 4% for r²SCAN, 8% for PBEsol, 4% for LDA and 2% for HSE06.", "The free path is searched twice, the second time harder, and the lower sound one is kept. ", "Our DFT code warns that the Berry phases' mesh is coarse, but 2×2×4 k-points changed 7 polarisations by 0.2% at most.", "Another quasi-random arrangement of the dopants changed 12 uniform barriers by 4% on average, and 19 meV per formula unit at most."], "starting_state": {"r²SCAN+rVV10": {"a_A": 3.278, "c_A": 4.987, "c_over_a": 1.522, "mean_u": 0.3973, "least_and_most_buckling_of_a_column_A": [0.33, 0.62], "volume_per_cation_site_A3": 23.2, "by_element": {"Al": {"coordination": 4.0, "bond_A": 1.908, "bader_charge_e": 2.49}, "Sc": {"coordination": 4.0, "bond_A": 2.074, "bader_charge_e": 1.88}, "Ca": {"coordination": 3.9, "bond_A": 2.236, "bader_charge_e": 1.44}, "N": {"coordination": 3.8, "bond_A": 1.949, "bader_charge_e": -2.28}, "O": {"coordination": 3.3, "bond_A": 1.981, "bader_charge_e": -1.55}}}, "gap_eV": {"r²SCAN+rVV10": 3.76, "HSE06": 4.63}}, "uniform_reversal": {"by the layered hexagonal structure": {"motion": "Each buckled layer flattens, and buckles the other way.", "barrier_meV_per_formula_unit": {"r²SCAN+rVV10": 84.9, "r²SCAN": 93.9, "PBEsol": 57.3, "LDA": 51.0, "HSE06": 84.4}, "polarisation_uC_per_cm2": {"r²SCAN+rVV10": 107.0, "r²SCAN": 108.0, "PBEsol": 104.8, "LDA": 104.7}, "steepest_slope_as_a_field_there_and_back_MV_per_cm": {"r²SCAN+rVV10": [12.2, 12.4], "r²SCAN": [13.2, 13.5], "PBEsol": [8.7, 9.0], "LDA": [8.1, 8.3]}, "reversed_state's_energy_meV_per_formula_unit": {"r²SCAN+rVV10": 6.6, "r²SCAN": 6.4, "PBEsol": 6.3, "LDA": 6.7}, "r²SCAN+rVV10": {"anions'_mean_travel_against_the_cations_A": 1.033, "effective_charge_of_an_anion_over_that_travel_e": -3.0, "images": {"charge_switched_uC_per_cm2": [0.0, 7.6, 17.3, 31.1, 50.4, 76.3, 113.2, 142.2, 166.3, 184.3, 197.4, 206.7, 214.0], "energy_meV_per_formula_unit": [0.0, 5.5, 20.8, 45.0, 69.6, 80.0, 78.5, 84.4, 73.9, 50.5, 27.3, 12.2, 6.6], "largest_force_left_eV_per_A": 0.03}}, "top": {"r²SCAN+rVV10": {"a_A": 3.413, "c_A": 4.407, "c_over_a": 1.291, "mean_u": 0.5321, "least_and_most_buckling_of_a_column_A": [-0.17, -0.09], "volume_per_cation_site_A3": 22.23, "by_element": {"Al": {"coordination": 4.2, "bond_A": 1.95, "bader_charge_e": 2.51}, "Sc": {"coordination": 4.6, "bond_A": 2.104, "bader_charge_e": 1.88}, "Ca": {"coordination": 4.8, "bond_A": 2.238, "bader_charge_e": 1.41}, "N": {"coordination": 4.2, "bond_A": 1.995, "bader_charge_e": -2.29}, "O": {"coordination": 3.4, "bond_A": 1.978, "bader_charge_e": -1.63}}}, "gap_eV": {"r²SCAN+rVV10": 2.14, "HSE06": 2.96}}}}, "lowest_free_path_found": {"search": "PET-MAD relaxed 10 paths, towards 1 reversed state. The one that was kept, by its r²SCAN+rVV10 top, began as the route by the layered hexagonal structure, taken by single columns. It has 24 high summits in PET-MAD, of which r²SCAN+rVV10 refined 1.", "barrier_meV_per_formula_unit": {"r²SCAN+rVV10": 65.0, "r²SCAN": 62.2, "PBEsol": 61.2, "HSE06": 61.2}, "r²SCAN+rVV10": {"barrier_eV_per_cell": 3.12, "barrier_over_the_lowest_uniform_one": 0.77, "columns_at_the_top": {"under a fifth of the way": 12, "on their way": 1, "over four fifths of the way": 11}}, "top": {"r²SCAN+rVV10": {"a_A": 3.297, "c_A": 4.99, "c_over_a": 1.513, "mean_u": 0.4917, "least_and_most_buckling_of_a_column_A": [-0.6, 0.62], "volume_per_cation_site_A3": 23.48, "by_element": {"Al": {"coordination": 3.9, "bond_A": 1.901, "bader_charge_e": 2.49}, "Sc": {"coordination": 4.0, "bond_A": 2.08, "bader_charge_e": 1.89}, "Ca": {"coordination": 4.3, "bond_A": 2.252, "bader_charge_e": 1.43}, "N": {"coordination": 3.7, "bond_A": 1.944, "bader_charge_e": -2.29}, "O": {"coordination": 3.2, "bond_A": 1.975, "bader_charge_e": -1.55}}}, "gap_eV": {"r²SCAN+rVV10": 3.28, "HSE06": 4.14}}}, "changes": {"from": "AlN with Sc on 33.3% of the cation sites, stress-free", "the barrier to uniform reversal by the layered hexagonal structure, in meV per formula unit": {"r²SCAN+rVV10": 3.1, "r²SCAN": 2.7, "PBEsol": 4.6, "LDA": 5.0, "HSE06": 4.1, "methods_agree_on_the_sign": "yes"}, "the barrier on the lowest free path found, in meV per formula unit": {"r²SCAN+rVV10": 5.0, "r²SCAN": 4.1, "PBEsol": 4.3, "HSE06": 4.3, "methods_agree_on_the_sign": "yes among these, but there is no value in LDA"}, "the polarisation that reverses by the layered hexagonal structure, in μC/cm²": {"r²SCAN+rVV10": -3.5, "r²SCAN": -3.3, "PBEsol": -3.6, "LDA": -3.9, "methods_agree_on_the_sign": "yes"}}, "r²SCAN+rVV10_structure_at_the_top_by_the_layered_hexagonal_structure": {"cell_A": [[10.238, 0.0, 0.0], [0.0, 11.822, 0.0], [0.0, 0.0, 8.814]], "fractional_positions": {"Al": "0.9970 0.0101 0.9643; 0.1609 0.2482 0.9609; 0.9979 0.1624 0.2172; 0.9972 0.0080 0.4678; 0.1595 0.2450 0.4696; 0.9944 0.1681 0.7145; 0.1576 0.4120 0.7085; 0.1639 0.9284 0.2143; 0.9918 0.4931 0.4643; 0.9959 0.6638 0.7095; 0.1589 0.9234 0.7155; 0.3304 0.1665 0.2139; 0.5016 0.4155 0.2148; 0.5043 0.2492 0.4604; 0.3340 0.4956 0.9611; 0.5067 0.7443 0.9565; 0.5036 0.9177 0.2170; 0.5080 0.7534 0.4743; 0.5090 0.9151 0.7146; 0.8329 0.2474 0.9578; 0.6706 0.1627 0.2263; 0.6683 0.9998 0.4634; 0.8331 0.2444 0.4735; 0.6706 0.1631 0.7075; 0.8328 0.4140 0.7087; 0.6677 0.5014 0.9623; 0.8358 0.9293 0.2289; 0.6696 0.4972 0.4693; 0.8307 0.7557 0.4820; 0.6725 0.6675 0.7059; 0.8358 0.9250 0.7036", "Sc": "0.1678 0.4045 0.2215; 0.9969 0.4921 0.9632; 0.1637 0.7573 0.9655; 0.1620 0.7582 0.4679; 0.3346 0.9968 0.9680; 0.5069 0.2509 0.9796; 0.3377 0.0015 0.4680; 0.3323 0.1706 0.7201; 0.5089 0.4147 0.7216; 0.3410 0.6694 0.2172; 0.3350 0.4931 0.4719; 0.3356 0.6685 0.7188; 0.6726 0.9996 0.9715; 0.8240 0.4025 0.2224; 0.8303 0.7573 0.9513; 0.6642 0.6680 0.2264", "Ca": "0.9926 0.6700 0.2199", "N": "0.0003 0.0037 0.2368; 0.1628 0.2301 0.2376; 0.9964 0.1668 0.4878; 0.1526 0.4073 0.4841; 0.9948 0.0056 0.7311; 0.1507 0.2519 0.7304; 0.9965 0.1717 0.9796; 0.1762 0.4082 0.9774; 0.9946 0.4855 0.2373; 0.1778 0.7714 0.2301; 0.9839 0.6601 0.4926; 0.1543 0.9314 0.4878; 0.9965 0.4958 0.7218; 0.1548 0.7589 0.7262; 0.9945 0.6651 0.9640; 0.1525 0.9312 0.9798; 0.3383 0.0025 0.2292; 0.5017 0.2479 0.2339; 0.3346 0.1798 0.4794; 0.5144 0.4086 0.4825; 0.3368 0.9891 0.7291; 0.5155 0.2416 0.7341; 0.3229 0.1726 0.9848; 0.5032 0.4274 0.9828; 0.3430 0.4919 0.2325; 0.5049 0.7630 0.2422; 0.3448 0.6723 0.4827; 0.5155 0.9132 0.4866; 0.3216 0.4903 0.7310; 0.5176 0.7536 0.7270; 0.3450 0.6611 0.9746; 0.5049 0.9011 0.9828; 0.6652 0.0006 0.2386; 0.8348 0.2304 0.2437; 0.6655 0.1631 0.4781; 0.8287 0.4099 0.4866; 0.6724 0.0011 0.7260; 0.8302 0.2474 0.7243; 0.6807 0.1691 0.9923; 0.8179 0.4063 0.9754; 0.6555 0.4956 0.2400; 0.6711 0.6658 0.4832; 0.8355 0.9227 0.4765; 0.6820 0.5088 0.7284; 0.8310 0.7599 0.7147; 0.6628 0.6610 0.9804; 0.8481 0.9250 0.9945", "O": "0.8200 0.7762 0.2504"}}, "notes_on_the_results": {"doubts": ["In LDA no saddle was found near the free path's top, so it has no value there."]}, "run_times": ["one route's r²SCAN+rVV10 relaxations and elastic bands in our DFT code, with starts and steps from PET-MAD (96 atoms): 509 s on 8 vCPUs (AMD EPYC).", "a search for paths with PET-MAD, and its r²SCAN+rVV10 saddles in our DFT code, 2 runs (96 atoms): 2,579 to 4,108 s each on 16 vCPUs (AMD EPYC, Intel Xeon).", "r²SCAN+rVV10 single points in our DFT code, with a search for lower electronic states and Bader charges (96 atoms): 793 s on 8 vCPUs (Intel Xeon).", "the phases, bands and saddle relaxed again in r²SCAN, in our DFT code, with steps from PET-MAD (96 atoms): 448 s on 8 vCPUs (AMD EPYC).", "r²SCAN single points in our DFT code, with a search for lower electronic states (96 atoms): 310 s on 8 vCPUs (Intel Xeon).", "the phases, bands and saddle relaxed again in PBEsol, in our DFT code, with steps from PET-MAD (96 atoms): 391 s on 8 vCPUs (Intel Xeon).", "PBEsol single points in our DFT code, with a search for lower electronic states (96 atoms): 113 s on 8 vCPUs (Intel Xeon).", "the phases, bands and saddle relaxed again in LDA, in our DFT code, with steps from PET-MAD (96 atoms): 531 s on 8 vCPUs (Intel Xeon).", "LDA single points in our DFT code, with a search for lower electronic states (96 atoms): 216 s on 8 vCPUs (Intel Xeon).", "HSE06 single points in our DFT code, with a search for lower electronic states (96 atoms): 1,157 s on 16 vCPUs (AMD EPYC).", "r²SCAN+rVV10 single points in our DFT code, with a search for lower electronic states and Berry phases (96 atoms): 913 s on 8 vCPUs (Intel Xeon).", "r²SCAN single points in our DFT code, with a search for lower electronic states and Berry phases (96 atoms): 346 s on 8 vCPUs (AMD EPYC).", "PBEsol single points in our DFT code, with a search for lower electronic states and Berry phases (96 atoms): 102 s on 8 vCPUs (AMD EPYC).", "LDA single points in our DFT code, with a search for lower electronic states and Berry phases (96 atoms): 194 s on 8 vCPUs (Intel Xeon)."]}